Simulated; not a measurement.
{"series": "recombinative desorption, as the site's atoms change (reaction: H* + H* → H₂(g); crystal: Ge; face: (001)-2×1; cover of the other sites: H; site: facing atoms of two dimer rows)", "what_changes": "the site's atoms", "about": "These values are gathered from the members' own records, and the series may have further members that aren't given here. A pair of members is compared in the methods that have both. The methods disagree on it if two put it in opposite orders, each by more than any stated margin, and it's otherwise too close to tell if one is within that margin. Signs are counted likewise. A percentage is null where the mean size is within the margin. Agreement between methods doesn't show that they're right.", "quantities": [{"quantity": "the barrier from the lowest earlier minimum on the surface to the saddle, in eV", "methods_and_checks": ["Plane-wave PAW DFT on slabs in the DFT code, with no zero-point terms. A learned potential proposed the structures, r²SCAN+rVV10 converged them, and any other method is a single point on those. This sort of step missed our check against measurements. Against 6 measured barriers to the desorption of H₂ from Si, Ge and diamond, and of HCl and HBr from Ge, with zero-point terms added and the lowest of our mechanisms for each, r²SCAN+rVV10 was off by 0.33 eV on average (15% of their mean size), and too high in 4. On the same structures the error was 0.34 eV (15%) in HSE06-D3(BJ), 0.43 eV (19%) in rev-vdW-DF2, 0.49 eV (21%) in RPBE. Of 8 differences over 0.3 eV between those cases, r²SCAN+rVV10 had the right sign in 8, and was off by 0.63 eV (39%) on average. Most of the references rest on desorption peaks with an assumed prefactor, and are uncertain by about 15%. The largest misses, on diamond, are each for one mechanism. RPBE has no dispersion term, so can put a state that dispersion binds, as it does a large adsorbed molecule, far too high. The methods' agreement is therefore also counted without it. A value “on a cluster” is a hybrid's on the slab, corrected to the named method on a cluster that is cut from it, and so isn't independent of that hybrid's."], "members": [{"member": "at facing atoms of two dimer rows (Ge–H and Ge–H)", "r²SCAN+rVV10": 2.13, "HSE06-D3(BJ)": 2.2, "rev-vdW-DF2": 1.7, "RPBE": 1.78, "ωB97M-V on a cluster": 2.73}, {"member": "at facing atoms of two dimer rows (Ge–H and Sn–H)", "r²SCAN+rVV10": 1.68, "HSE06-D3(BJ)": 1.8, "rev-vdW-DF2": 1.33, "RPBE": 1.4, "ωB97M-V on a cluster": 2.29}], "agreement": {"margin": 0.03, "all methods but RPBE and ωB97M-V on a cluster": {"on_each_member's_sign": {"agree": 2, "disagree": 0}, "on_each_pair's_order": {"agree": 1, "disagree": 0}}, "all methods": {"on_each_member's_sign": {"agree": 2, "disagree": 0}, "on_each_pair's_order": {"agree": 1, "disagree": 0}}, "HSE06-D3(BJ) against r²SCAN+rVV10": {"on_each_member's_sign": {"agree": 2, "disagree": 0}, "on_each_pair's_order": {"agree": 1, "disagree": 0}, "mean_difference": 0.095, "mean_absolute_difference_as_percent_of_the_mean_size": 5.0, "mean_absolute_difference_in_changes_between_members_as_percent_of_their_mean_size": 11.1}, "rev-vdW-DF2 against r²SCAN+rVV10": {"on_each_member's_sign": {"agree": 2, "disagree": 0}, "on_each_pair's_order": {"agree": 1, "disagree": 0}, "mean_difference": -0.39, "mean_absolute_difference_as_percent_of_the_mean_size": 20.5, "mean_absolute_difference_in_changes_between_members_as_percent_of_their_mean_size": 17.8}, "RPBE against r²SCAN+rVV10": {"on_each_member's_sign": {"agree": 2, "disagree": 0}, "on_each_pair's_order": {"agree": 1, "disagree": 0}, "mean_difference": -0.315, "mean_absolute_difference_as_percent_of_the_mean_size": 16.5, "mean_absolute_difference_in_changes_between_members_as_percent_of_their_mean_size": 15.6}, "ωB97M-V on a cluster against r²SCAN+rVV10": {"on_each_member's_sign": {"agree": 2, "disagree": 0}, "on_each_pair's_order": {"agree": 1, "disagree": 0}, "mean_difference": 0.605, "mean_absolute_difference_as_percent_of_the_mean_size": 31.8, "mean_absolute_difference_in_changes_between_members_as_percent_of_their_mean_size": 2.2}}}, {"quantity": "the largest rise on the whole way from the reactants to the products, any desorption included, in eV", "methods_and_checks": ["Plane-wave PAW DFT on slabs in the DFT code, with no zero-point terms. A learned potential proposed the structures, r²SCAN+rVV10 converged them, and any other method is a single point on those. This sort of step missed our check against measurements. Against 6 measured barriers to the desorption of H₂ from Si, Ge and diamond, and of HCl and HBr from Ge, with zero-point terms added and the lowest of our mechanisms for each, r²SCAN+rVV10 was off by 0.33 eV on average (15% of their mean size), and too high in 4. On the same structures the error was 0.34 eV (15%) in HSE06-D3(BJ), 0.43 eV (19%) in rev-vdW-DF2, 0.49 eV (21%) in RPBE. Of 8 differences over 0.3 eV between those cases, r²SCAN+rVV10 had the right sign in 8, and was off by 0.63 eV (39%) on average. Most of the references rest on desorption peaks with an assumed prefactor, and are uncertain by about 15%. The largest misses, on diamond, are each for one mechanism. RPBE has no dispersion term, so can put a state that dispersion binds, as it does a large adsorbed molecule, far too high. The methods' agreement is therefore also counted without it. A value “on a cluster” is a hybrid's on the slab, corrected to the named method on a cluster that is cut from it, and so isn't independent of that hybrid's."], "members": [{"member": "at facing atoms of two dimer rows (Ge–H and Ge–H)", "r²SCAN+rVV10": 2.13, "HSE06-D3(BJ)": 2.2, "rev-vdW-DF2": 1.7, "RPBE": 1.78, "ωB97M-V on a cluster": 2.73}, {"member": "at facing atoms of two dimer rows (Ge–H and Sn–H)", "r²SCAN+rVV10": 1.68, "HSE06-D3(BJ)": 1.8, "rev-vdW-DF2": 1.33, "RPBE": 1.4, "ωB97M-V on a cluster": 2.29}], "agreement": {"margin": 0.03, "all methods but RPBE and ωB97M-V on a cluster": {"on_each_member's_sign": {"agree": 2, "disagree": 0}, "on_each_pair's_order": {"agree": 1, "disagree": 0}}, "all methods": {"on_each_member's_sign": {"agree": 2, "disagree": 0}, "on_each_pair's_order": {"agree": 1, "disagree": 0}}, "HSE06-D3(BJ) against r²SCAN+rVV10": {"on_each_member's_sign": {"agree": 2, "disagree": 0}, "on_each_pair's_order": {"agree": 1, "disagree": 0}, "mean_difference": 0.095, "mean_absolute_difference_as_percent_of_the_mean_size": 5.0, "mean_absolute_difference_in_changes_between_members_as_percent_of_their_mean_size": 11.1}, "rev-vdW-DF2 against r²SCAN+rVV10": {"on_each_member's_sign": {"agree": 2, "disagree": 0}, "on_each_pair's_order": {"agree": 1, "disagree": 0}, "mean_difference": -0.39, "mean_absolute_difference_as_percent_of_the_mean_size": 20.5, "mean_absolute_difference_in_changes_between_members_as_percent_of_their_mean_size": 17.8}, "RPBE against r²SCAN+rVV10": {"on_each_member's_sign": {"agree": 2, "disagree": 0}, "on_each_pair's_order": {"agree": 1, "disagree": 0}, "mean_difference": -0.315, "mean_absolute_difference_as_percent_of_the_mean_size": 16.5, "mean_absolute_difference_in_changes_between_members_as_percent_of_their_mean_size": 15.6}, "ωB97M-V on a cluster against r²SCAN+rVV10": {"on_each_member's_sign": {"agree": 2, "disagree": 0}, "on_each_pair's_order": {"agree": 1, "disagree": 0}, "mean_difference": 0.605, "mean_absolute_difference_as_percent_of_the_mean_size": 31.8, "mean_absolute_difference_in_changes_between_members_as_percent_of_their_mean_size": 2.2}}}, {"quantity": "the reaction energy, in eV", "methods_and_checks": ["Plane-wave PAW DFT on slabs in the DFT code, with no zero-point terms. A learned potential proposed the structures, r²SCAN+rVV10 converged them, and any other method is a single point on those. This sort of step missed our check against measurements. Against 6 measured barriers to the desorption of H₂ from Si, Ge and diamond, and of HCl and HBr from Ge, with zero-point terms added and the lowest of our mechanisms for each, r²SCAN+rVV10 was off by 0.33 eV on average (15% of their mean size), and too high in 4. On the same structures the error was 0.34 eV (15%) in HSE06-D3(BJ), 0.43 eV (19%) in rev-vdW-DF2, 0.49 eV (21%) in RPBE. Of 8 differences over 0.3 eV between those cases, r²SCAN+rVV10 had the right sign in 8, and was off by 0.63 eV (39%) on average. Most of the references rest on desorption peaks with an assumed prefactor, and are uncertain by about 15%. The largest misses, on diamond, are each for one mechanism. RPBE has no dispersion term, so can put a state that dispersion binds, as it does a large adsorbed molecule, far too high. The methods' agreement is therefore also counted without it. A value “on a cluster” is a hybrid's on the slab, corrected to the named method on a cluster that is cut from it, and so isn't independent of that hybrid's."], "members": [{"member": "at facing atoms of two dimer rows (Ge–H and Ge–H)", "r²SCAN+rVV10": 1.68, "HSE06-D3(BJ)": 1.74, "rev-vdW-DF2": 1.46, "RPBE": 1.33}, {"member": "at facing atoms of two dimer rows (Ge–H and Sn–H)", "r²SCAN+rVV10": 1.34, "HSE06-D3(BJ)": 1.42, "rev-vdW-DF2": 1.13, "RPBE": 1.0}], "agreement": {"margin": 0.03, "all methods but RPBE": {"on_each_member's_sign": {"agree": 2, "disagree": 0}, "on_each_pair's_order": {"agree": 1, "disagree": 0}}, "all methods": {"on_each_member's_sign": {"agree": 2, "disagree": 0}, "on_each_pair's_order": {"agree": 1, "disagree": 0}}, "HSE06-D3(BJ) against r²SCAN+rVV10": {"on_each_member's_sign": {"agree": 2, "disagree": 0}, "on_each_pair's_order": {"agree": 1, "disagree": 0}, "mean_difference": 0.07, "mean_absolute_difference_as_percent_of_the_mean_size": 4.6, "mean_absolute_difference_in_changes_between_members_as_percent_of_their_mean_size": 5.9}, "rev-vdW-DF2 against r²SCAN+rVV10": {"on_each_member's_sign": {"agree": 2, "disagree": 0}, "on_each_pair's_order": {"agree": 1, "disagree": 0}, "mean_difference": -0.215, "mean_absolute_difference_as_percent_of_the_mean_size": 14.2, "mean_absolute_difference_in_changes_between_members_as_percent_of_their_mean_size": 2.9}, "RPBE against r²SCAN+rVV10": {"on_each_member's_sign": {"agree": 2, "disagree": 0}, "on_each_pair's_order": {"agree": 1, "disagree": 0}, "mean_difference": -0.345, "mean_absolute_difference_as_percent_of_the_mean_size": 22.8, "mean_absolute_difference_in_changes_between_members_as_percent_of_their_mean_size": 2.9}}}]}